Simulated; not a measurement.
{"property": "capture of carriers at a defect's level", "host": "rutile GeO₂", "formula": "GeO2", "space_group": "P4_2/mnm", "defect": "a vacancy of Ge", "symbol": "v_Ge", "level": "(-3/-4)", "series": ["Capture at the levels of v_Ge in rutile GeO₂", "Capture at the (-3/-4) level of v_Ge in rutile GeO₂, alone and with a neighbouring defect", "Capture at the (-3/-4) level of defects on a site of Ge in rutile GeO₂", "Capture at the (-3/-4) level of a vacancy on a cation's site, in several hosts"], "method": "Every value is calculated by DFT, and not measured, in our plane-wave PAW DFT code. Each is under its method's name: the screened hybrid HSE06; DD-r²SCAN, which is r²SCAN with a share of 1/ε∞ = 0.249 of unscreened exact exchange; the middle-range hybrid HISS; or plain r²SCAN, whose gap is too narrow. The cell has 144 sites, on r²SCAN's lattice, with one mean-value k-point and smooth cutoffs centred on 510 eV (HSE06 and HISS) and 540 eV (DD-r²SCAN and r²SCAN). Each charge's start came from a search of many sites, shapes and spins in r²SCAN and HSE06, on an earlier build. HSE06 relaxed those starts. To find two states that a downhill path joins, one charge's structure is then given the other charge and relaxed. Each method relaxed both states at those spins, and followed each along the line through the minima, with closed shells kept unpolarised. Lower electronic states were searched for at both minima's structures, and not at the other points. The points take a looser SCF tolerance than the default, which moved a test's energy by under 0.2 meV. Where the carrier leaves its orbital on the defect, the difference of the two curves is extended as a straight line. Levels have Kumagai and Oba's correction (Phys. Rev. B 89, 195205), and count from that method's own band edges. The ions beyond the cell are added, as a second vibration that a point charge displaces, to the relaxation energies, Huang–Rhys factors, light, barriers and cross-sections. Cross-sections follow Alkauskas, Yan and Van de Walle (Phys. Rev. B 90, 075202), on each method's anharmonic curves. All take HSE06's electron–phonon coupling with the bands within 26 meV of the edge, uncorrected for the cell's charge, and a point charge's Sommerfeld factor at HSE06's harmonic mean mass. That analysis is by our own code. There is no spin–orbit coupling, dispersion term, vibrational entropy or narrowing of the gap by vibrations.", "lab_check": {"result": "This kind missed most of the marks that were set before it was compared with measurements. Only its levels passed. The figures are HSE06's, mostly for Si, Ge and GaN, and no gate oxide or silicon nitride was checked.", "levels": "Passed in HSE06 and DD-r²SCAN, and missed in the other two. 55 of 57 were found, and missed by 0.13 eV on average (10% of the gap), and by up to 0.67. DD-r²SCAN's missed by 0.13, HISS's by 0.18 and r²SCAN's by 0.28. Differences within a host missed by 0.14 eV, which is 90% of their mean size, though those over 0.2 eV had the right sign in 93% of pairs. The only three in oxides (Ga₂O₃ and ZnO) were all about 0.4 eV too shallow (34 to 71% of their depth). HSE06's gaps of GaN and AlN are 8% too narrow, and the other hybrids' 5 to 16% too wide. Oxides' gaps may be further off.", "relaxation_energies": "Missed. 20 were too large by 0.17 eV on average (53% of the measured mean), as an offset and not a factor, and the other hybrids' were larger still. In GaN about 0.07 eV of that comes from how the measured ones are defined. Changes within a host were good to 28%, and those over 0.1 eV had the right sign in 96% of pairs. Ten phonon energies were 37% too low, largely as they leave out the ions beyond the cell.", "light": "Missed. All 16 energies were too low, by 0.45 eV on average (17%; DD-r²SCAN's missed by 12% and HISS's by 11%) and by up to 1.3 in ZnO, though changes over 0.2 eV within a host all had the right sign. Ten widths in GaN were within 11% on average, but their order was unreliable.", "cross_sections": "Missed badly. 30 of 44 got a value. The 16 that release under three times their relaxation energy were off by a median factor of 10, and by up to 10⁵. The other 14 were off by a median factor of about 6,000, and by up to 10¹⁰ or more, nearly all too low, as were all 7 at attractive centres.", "barriers": "Missed. The cross-sections' own had a value for only 11, which missed by 0.02 eV on average, or as much as their size. Of the 16 classical barriers on the curves, 8 were under 0.1 eV, and the rest were 0.12 to 2.3 eV. So a high barrier or a small cross-section here doesn't show that the real capture is slow."}, "known_error": "A random sample, of 69 levels of 25 defects, was repeated in HSE06 in a cell about twice as large, at one k-point. In gaps over 2 eV the levels moved by 0.3% of the gap on average, the relaxation energies by 1.5% of their mean and the barriers by 5% of theirs. In narrower gaps those were 1.3%, 7% and 27%, the last mostly in a few cases. Cross-sections typically moved under twofold, but at worst by over 10⁵ (in Ge). By the later, fuller set of those repeats, about one in nine distances between the minima, and one in seven Huang–Rhys factors, moved by 10% or more. Searching 26 crossings in all coordinates changed their barriers by about 20% of their mean, and lowered 5 by over 0.1 eV. In a small cell, VASP's HSE06 repeated 172 sums of the two relaxation energies to 0.3% of their mean in the wider gaps, and to 0.5% in the narrower. In one more it ended in another electronic state, and was 55% higher. A barrier that rests on an extended curve is rough. Searching 61 defects again, with three times the random moves, found a lower state at 7 of their 183 stable charges (4%).", "definitions": "Q is the mass-weighted distance along the straight line from the higher charge's minimum (x = 0) to the lower's (x = 1). A charge's relaxation energy is its energy at the other's structure above its own minimum. Its phonon energy is from the cell's curvature along Q about that minimum, and its Huang–Rhys factor counts the phonons in its relaxation. A barrier on the curves is the least classical energy at which the two states meet, with the carrier at its band's edge. Tunnelling or a crossing off the line can make a real activation energy far lower, and a repulsive centre's field adds to it. Marcus's is (released − λ)²/4λ, for the mean relaxation energy λ, where the two are within twofold. A capture is inverted if it releases more than the final charge's relaxation energy. Light's energies are vertical ones, between the level and that band's edge. They're given where they lie in the gap and both charges keep the carrier on the defect, and don't show that it glows. A width is at half height, for a Gaussian. It takes one vibration along the line for all those in the cell, and so is narrower than they would give wherever soft and stiff ones both take part. A cross-section is for direct capture by many phonons alone, into one final structure, and is the coefficient over √(3kT/m), with the density-of-states mass. It leaves out capture through excited or hydrogen-like states, other vibrations, Auger capture and light, so a real one can be far larger. The carrier is taken to be in its band, though many oxides trap holes by themselves. A host's atom between the sites, with an empty site beside it, has sometimes just swung aside by about 1 Å, with its bonds whole. A small v is a vacancy.", "notes_with_values_in_HSE06_unless_they_name_another_method": ["Some of these results are doubtful; see the notes after them."], "band_gap_eV": {"HSE06": 3.77, "DD-r²SCAN": 5.0, "HISS": 5.04, "r²SCAN": 2.5}, "level_above_valence_band_eV": {"HSE06": 2.03, "DD-r²SCAN": 2.75, "HISS": 2.7, "r²SCAN": 1.29}, "distance_between_the_minima_u½Å": {"HSE06": 2.33, "DD-r²SCAN": 2.37, "HISS": 2.41, "r²SCAN": 0.63}, "longest_move_of_an_atom_Å": {"HSE06": 0.17, "DD-r²SCAN": 0.17, "HISS": 0.18, "r²SCAN": 0.03}, "part_of_each_relaxation_energy_from_ions_beyond_the_cell_eV": 0.32, "states": [{"charge": -3, "net_spin_μB": 1, "structure_in_HSE06": "A 6-fold site of Ge is empty.", "relaxation_energy_eV": {"HSE06": 0.97, "DD-r²SCAN": 1.32, "HISS": 1.57, "r²SCAN": 0.49}, "phonon_energy_meV": {"HSE06": 40, "DD-r²SCAN": 42, "HISS": 42, "r²SCAN": 60}, "Huang_Rhys_factor": {"HSE06": 20.0, "DD-r²SCAN": 28.0, "HISS": 33.0, "r²SCAN": 6.3}}, {"charge": -4, "net_spin_μB": 0, "structure_in_HSE06": "A 6-fold site of Ge is empty.", "relaxation_energy_eV": {"HSE06": 1.54, "DD-r²SCAN": 1.63, "HISS": 1.7, "r²SCAN": 0.52}, "phonon_energy_meV": {"HSE06": 46, "DD-r²SCAN": 47, "HISS": 47, "r²SCAN": 65}, "Huang_Rhys_factor": {"HSE06": 30.0, "DD-r²SCAN": 32.0, "HISS": 33.0, "r²SCAN": 6.6}}], "electron_capture": {"reaction": "v_Ge(-3) + e⁻ → v_Ge(-4)", "centre": "repulsive", "energy_released_eV": {"HSE06": 1.74, "DD-r²SCAN": 2.25, "HISS": 2.34, "r²SCAN": 1.22}, "barrier_on_the_curves_eV": {"HSE06": 0.01, "DD-r²SCAN": 0.06, "HISS": 0.06}, "Marcus's_barrier_eV": {"HSE06": 0.05, "DD-r²SCAN": 0.1, "HISS": 0.08, "r²SCAN": 0.25}, "emitted_light_eV": {"HSE06": 0.21, "DD-r²SCAN": 0.61, "HISS": 0.64, "r²SCAN": 0.7}, "its_width_at_0_K_eV": {"r²SCAN": 0.49}, "absorbed_light_that_frees_the_carrier_eV": {"HSE06": 2.71, "DD-r²SCAN": 3.57, "HISS": 3.91, "r²SCAN": 1.7}, "no_cross_section": "No usable electron–phonon coupling was obtained."}, "hole_capture": {"reaction": "v_Ge(-4) + h⁺ → v_Ge(-3)", "centre": "attractive", "energy_released_eV": {"HSE06": 2.03, "DD-r²SCAN": 2.75, "HISS": 2.7, "r²SCAN": 1.29}, "barrier_rests_on_an_extended_curve_in": "HSE06, DD-r²SCAN, HISS and r²SCAN", "barrier_on_the_curves_eV": {"HSE06": "0.1 to 0.3, by where the extension begins"}, "Marcus's_barrier_eV": {"HSE06": 0.12, "DD-r²SCAN": 0.27, "HISS": 0.17, "r²SCAN": 0.31}, "emitted_light_eV": {"HSE06": 1.06, "DD-r²SCAN": 1.43, "HISS": 1.13, "r²SCAN": 0.8}, "its_width_at_0_K_eV": {"HISS": 0.62, "r²SCAN": 0.46}, "absorbed_light_that_frees_the_carrier_eV": {"HSE06": 3.56, "DD-r²SCAN": 4.39, "HISS": 4.4, "r²SCAN": 1.81}, "doubts_on_the_cross_section": "An attractive centre often captures much faster through its hydrogen-like states.", "direct_multiphonon_cross_section_at_300_K_cm²": {"DD-r²SCAN": 7.1e-16, "HISS": 2.1e-15, "r²SCAN": 5.6e-16}, "its_range_among_the_hybrids_in_decades": 0.5, "in_HSE06": {"coupling_eV_per_u½Å": 0.037, "coupling_taken_at": "v_Ge(-3)", "Sommerfeld_factor_at_300_K": 56.0}}, "agreement_between_methods": {"the_level_lies": {"in the gap's upper half": "HSE06, DD-r²SCAN, HISS and r²SCAN"}, "the_lower_barrier_on_the_curves_is": {"the electron's": "DD-r²SCAN, HISS and r²SCAN"}, "the_electron's_capture_is": {"inverted": "HSE06, DD-r²SCAN, HISS and r²SCAN"}, "the_hole's_capture_is": {"inverted": "HSE06, DD-r²SCAN, HISS and r²SCAN"}, "range_of_λ_among_the_hybrids_as_percent_of_its_mean": 26}, "atoms_in_HSE06": {"orbital_that_takes_the_carrier": "By Löwdin's projections at x = 0.5 and one k-point, which can make like atoms differ, it has 73% on O6 (mostly p) and 7% on O8 (mostly p), and 2% on the half of the atoms that is furthest from the defect.", "bonds_and_near_distances_that_change_most_Å_from_-3_to_-4": ["Ge2–O6 1.907 → 1.744", "O6–Ge1 1.904 → 1.749", "Ge2–O10 1.860 → 1.992", "O9–Ge1 1.883 → 2.001", "O4–O6 2.928 → 2.840", "O5–O6 2.770 → 2.840", "Ge3–O8 1.930 → 1.886", "Ge2–O7 1.846 → 1.889", "O6–O3 3.077 → 3.051"], "shortest_distances_between_a_vacancy's_neighbours_Å": ["O–O 2.58 → 2.59 (2.42 in the perfect crystal)", "O–O 2.59 → 2.59 (2.42 in the perfect crystal)", "O–O 2.77 → 2.84 (2.68 in the perfect crystal)", "O–O 2.81 → 2.84 (2.68 in the perfect crystal)", "O–O 2.82 → 2.84 (2.68 in the perfect crystal)", "O–O 2.83 → 2.84 (2.68 in the perfect crystal)"], "columns": "atom | place at x = 0, in Å from the defect's middle | move to x = 1, in Å | moments at x = 0 and 1, in μB | Bader charges likewise", "nearest_atoms": ["O1 | 0.91 -0.90 -1.52 | 0.01 -0.02 -0.01 | 0.01 0.00 | -1.28 -1.30", "O2 | 0.91 -0.91 1.52 | 0.01 -0.01 0.00 | 0.00 0.00 | -1.30 -1.30", "O3 | -0.92 0.92 1.51 | 0.00 0.00 0.01 | 0.01 0.00 | -1.30 -1.30", "O4 | 1.39 1.43 -0.02 | 0.03 -0.01 0.02 | 0.02 0.00 | -1.24 -1.24", "O5 | -1.42 -1.43 0.00 | 0.00 0.00 0.00 | 0.00 0.00 | -1.24 -1.24", "O6 | -1.02 0.83 -1.56 | 0.11 0.09 0.03 | 0.82 0.00 | -0.73 -1.30", "Ge1 | 0.09 -0.08 -2.81 | -0.09 0.08 0.11 | 0.01 0.00 | 2.63 2.63", "O7 | -1.36 3.08 -0.01 | -0.02 0.03 0.01 | 0.01 0.00 | -1.32 -1.32", "Ge2 | -2.25 2.28 -1.42 | 0.10 -0.13 -0.03 | 0.01 0.00 | 2.63 2.62", "O8 | -3.05 1.35 -2.85 | -0.07 0.04 -0.04 | 0.07 0.00 | -1.30 -1.33", "O9 | 0.87 -0.87 -4.33 | -0.02 0.02 0.03 | 0.00 0.00 | -1.33 -1.33", "O10 | -3.58 3.58 -1.43 | 0.02 -0.03 -0.01 | 0.00 0.00 | -1.33 -1.32", "Ge3 | -4.42 -0.01 -2.86 | 0.01 0.02 -0.01 | 0.00 0.00 | 2.63 2.62"]}, "curves_in_HSE06": {"columns": "x | Q in u½Å | the cell's energy in eV above its own minimum, of v_Ge(-3) | of v_Ge(-4). Brackets mark a point that the curve leaves out, as one charge's electrons are changing their state there or before it, and a dash one that wasn't obtained.", "points": ["-1.56 | -3.63 | 2.608 | (6.722)", "-1.15 | -2.68 | 1.404 | 4.995", "-0.75 | -1.76 | 0.602 | 3.473", "-0.37 | -0.87 | 0.145 | 2.199", "0.00 | 0.00 | 0.000 | 1.213", "0.25 | 0.58 | 0.064 | 0.700", "0.50 | 1.17 | 0.247 | 0.319", "0.75 | 1.75 | (0.490) | 0.082", "1.00 | 2.33 | (0.645) | 0.000", "1.33 | 3.10 | (0.872) | 0.151", "1.65 | 3.85 | (1.365) | 0.613", "1.97 | 4.60 | (2.186) | 1.413", "2.30 | 5.36 | (3.401) | 2.613"]}, "host_crystal": {"primitive_cell_Å": ["0.0000 0.0000 2.8701", "4.4116 0.0000 0.0000", "0.0000 4.4116 0.0000"], "supercell_matrix": [[3, 0, 2], [-3, 2, 0], [-3, 0, 2]], "nearest_image_Å": 12.3, "means_over_directions_in_r²SCAN": {"optical_permittivity": 4.02, "static_permittivity": 13.1, "mean_longitudinal_optical_phonon_meV": 91}, "masses_of_one_band_and_valley_in_HSE06": {"electron": {"density_of_states": 0.27, "harmonic_mean": 0.27}, "hole": {"density_of_states": 1.3, "harmonic_mean": 1.3}}}, "notes_on_the_results": {"notes_with_values_in_HSE06_unless_they_name_another_method": ["In HSE06 the range of the hole's barrier includes an extension from a point at which two orbitals seem to mix, which tends to be too high.", "In HSE06 and DD-r²SCAN the carrier changes its orbital on the defect between the minima. The curves keep to one orbital, so barriers beyond that change are less sure."]}, "run_times": ["HSE06 relaxation and search for lower electronic states in our DFT code, 3 runs (143 atoms): 16 to 42 s each on one H100.", "HSE06 in our DFT code: both charges' relaxations, the points of both curves, and the searches for lower electronic states (143 atoms): 164 s on one H100.", "HSE06 relaxation of the perfect supercell, and band edges in the primitive cell, in our DFT code (144 atoms): 15 s on one H100.", "HSE06 electron–phonon couplings with the band edges in our DFT code (143 atoms): 120 s on one H100.", "DD-r²SCAN in our DFT code: both charges' relaxations, the points of both curves, and the searches for lower electronic states (143 atoms): 213 s on one H100.", "DD-r²SCAN relaxation of the perfect supercell, and band edges in the primitive cell, in our DFT code (144 atoms): 16 s on one H100.", "HISS in our DFT code: both charges' relaxations, the points of both curves, and the searches for lower electronic states (143 atoms): 229 s on one H100.", "HISS relaxation of the perfect supercell, and band edges in the primitive cell, in our DFT code (144 atoms): 26 s on one H100.", "r²SCAN in our DFT code: both charges' relaxations, the points of both curves, and the searches for lower electronic states (143 atoms): 762 s on 32 vCPUs (Intel Xeon).", "r²SCAN relaxation of the perfect supercell, and band edges in the primitive cell, in our DFT code (144 atoms): 33 s on 32 vCPUs (Intel Xeon)."]}